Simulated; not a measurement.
{"formula": "Ba2Sr2Bi2O", "space_group": "I4/mmm", "property": "barrier to an ion's migration", "of": {"ion": "Ba", "charge": 2, "mechanism": "interstitial", "path": "the easiest"}, "method": {"name": "r²SCAN+rVV10 in a supercell, on paths from nudged elastic bands in the learned potential PET-MAD", "program": "The DFT code, with UPET 0.3.1 and ASE 3.30 for the paths", "known_error": "For insulators' own interstitials we have compared only four barriers with measurements, and plain r²SCAN was 0.2 to 0.4 eV too low for F in three fluorites, and 0.06 for Ag in AgBr; the highest of those barriers is about 1.0 eV."}, "notes": ["The barrier is the least energy, above the lowest form of one isolated interstitial, at which the hops that were found join into an endless path. The energy to make the interstitial, its binding to other defects, and zero-point motion are left out.", "The supercell has 63 atoms and repeats every 14.1 Å, with the crystal's lattice held. The interstitial is made by adding Ba²⁺, against a uniform background charge, so no polaron goes with it.", "The potential's own figures, the hops' lengths, the neighbours at the saddle and the size corrections come from structures that the learned potential PET-MAD relaxed and DFT didn't. The potential was trained on r²SCAN, and has no notion of charge.", "Each energy has its own size correction, for the strain between the defect and its periodic copies, which the potential finds in a cell of 252 atoms.", "The search follows a limited number of forms and hops, and can miss a lower path.", "Fixed settings of the search for hops, unless a run says otherwise: BFGS relaxes the defect's forms to 0.015 eV/Å or for 150 steps, whichever comes first. Each hop is first relaxed halfway along, in up to 5 of the roomiest ways past the atoms in between. Only hops that may bear on a barrier, and a few more, get a band, by one of those ways. Another way gets one only if its middle lies below that band's top, so a lower way can be missed. A band starts with 5 to 9 images between its ends, and has springs of 1 eV/Å² and the improved tangent. FIRE moves it to 0.3 eV/Å or for 25 steps, and then, with its top image climbing and looser limits for the others, to 0.04 eV/Å or for 80 steps. A band that passes a resting place is split there. A top image that hasn't settled is then moved on its own, by BFGS. A hop is given up if its ends relax to other places, if over 0.12 eV/Å is left on its top image, or if an atom jumps over 2.2 Å between images. In a larger cell BFGS relaxes each form and saddle to 0.01 eV/Å or for 110 steps, with a saddle kept from moving along its unstable mode, or along its band if none is found. It counts as lost there if its fastest atom's distance to one of its 4 nearest neighbours changes by over 0.3 Å. Any band still running 120 minutes into the search is stopped, and so is any relaxation at 180 minutes.", "Fixed settings of the denser bands in PET-MAD: up to 12 hops that still have no saddle, and may decide the easiest path or the barrier that was asked for, get such bands from two starts, and keep the lower. Those have 7 to 35 images between their ends, whatever number the run has set, and springs of 5 eV/Å². FIRE moves them whole for up to 250 steps, and only then do their top images climb, by BFGS. They are given up 220 minutes into the search, and in this potential the search's other two limits on time are 180 minutes longer than usual.", "Fixed settings of DFT's correction of a hop: it takes up to 10 quasi-Newton steps, which start from the potential's force constants and move no atom over 0.2 Å. They end once the next is predicted to change the energy by under 0.02 eV, or 0.06 after the last that is allowed, and that change is added. A saddle whose first forces reach 0.15 eV/Å (rms) is also tested by a step off it, if any step is left.", "The values leave out spin–orbit coupling.", "The remaining notes are on the crystal's structure and ground state.", "The ground state's two gaps alone don't show whether spin–orbit coupling has inverted the bands.", "Without spin–orbit coupling, the gap in r²SCAN+rVV10 of a compound of Pb, Bi or Po can be far wider than the real one, as it is in PbTe and Bi₂Te₃.", "With spin–orbit coupling a gap in r²SCAN+rVV10 is usually too narrow, unless the bands are inverted, so it needn't be nearer the real one than the gap without."], "caution": "Some of these results are doubtful; see the notes after them.", "structure": {"cell": {"a": 5.103, "c": 18.11}, "sites": [["Ba", "4e", 0, 0, 0.1662], ["Sr", "4c", 0, 0.5, 0], ["Bi", "4e", 0, 0, 0.3664], ["O", "2a", 0, 0, 0]], "relaxed_in": "r²SCAN+rVV10", "starting_structure": "a calculated one, made by putting other elements into a structure from the Materials Project or the Crystallography Open Database and relaxing it with the learned potential PET-OMat"}, "values": {"barrier_eV": 1.04, "path_crosses_the_crystal": "in the ab plane", "hops_calculated_in_DFT": [{"between": "two like interstitial sites", "atoms_move_by_Å": [2.97, 2.96], "saddle_above_the_lowest_form_eV": 1.04}], "neighbours_of_the_ion_that_moves_farthest": {"at_the_limiting_saddle": "3 Bi at 3.28 to 3.32 Å, 1 more Bi at 3.90 Å and 1 Sr at 4.15 Å", "nearest_other_atom_there": "Ba at 3.57 Å", "nearest_Bi_there_had_they_not_moved": "3.13 to 3.16 Å"}, "size_correction_in_the_barrier_eV": -0.04, "by_the_learned_potential_alone": {"barrier_eV": 1.06, "energies_along_the_limiting_hop_without_size_correction_eV": [0.0, 0.17, 0.61, 1.0, 1.1, 0.98, 0.59, 0.18, 0.0], "limiting_hop_bows_by_Å": 0.1}}, "ground_state": {"method": "r²SCAN+rVV10", "program": "dft", "energy_above_hull_meV_per_atom": 0, "magnetic_order": "none"}, "notes_on_the_results": {"notes": ["As the potential relaxes it, without DFT, the interstitial is at (0.00, 0.50, 0.25), with 4 Bi at 3.33 Å and 4 Ba at 3.35 Å.", "For the interstitial and the saddle, DFT's energy is that of a structure which the potential relaxed and DFT didn't, since DFT's forces on it were already small.", "On the potential's interstitial and saddle, r²SCAN+rVV10 found forces of 0.04 eV/Å (rms), for which the change from relaxing, under 0.02 eV, was only estimated.", "Of 4 candidate hops, the potential has a finished band for 1. The search dropped 1 of the 4 beforehand, for lying over about 5 eV halfway or for sliding to another resting place. Those with no finished band include one in which 2 atoms move, by 2.97 and 2.96 Å, whose roughly relaxed middle lies at 1.87 eV.", "No barrier is given for all three directions, since parts of the hops' paths, joined where the Ba rests on the way, seem to cross the crystal in all three directions at about 3.01 eV in the learned potential's smaller cell, against 4.06 by whole hops, and the search didn't follow that up.", "In the supercell the potential has 1.10 eV for the saddle that limits its own easiest path, and on the same structures, with no atom moved, a second potential, PET-OMat, has 1.01 eV."]}, "run_times": {"this_property": ["The learned potential PET-MAD, relaxations and nudged elastic bands for an interstitial's hops, then single points of the smaller cell in PET-OMat (64 atoms, at least 1 path, minima and saddles relaxed again with 253 atoms): 3.3 min on 16 vCPUs (AMD EPYC).", "The learned potential PET-MAD, finite-difference Hessian to precondition DFT's steps, 2 runs (64 atoms): 39 to 45 s each on 4 vCPUs (Intel Xeon).", "r²SCAN+rVV10 single point, 2 runs (64 atoms, 4 k-points, charged cell): 18 to 22 s each on 16 vCPUs (AMD EPYC).", "Together these used 69 vCPU-minutes."]}}